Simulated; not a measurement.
{"material": "P6₃/mmc Ta₂GaC(0001) on Cmcm ScSi(111)", "family": "joints between two conductors", "design": {"substrate": "ScSi", "film": "Ta2GaC", "fit": 1}, "method": "One abrupt interface between two stoichiometric slabs in vacuum, at 0 K, with the film strained to the substrate. Indices are on the axes of each space group's standard setting. Each crystal was relaxed beforehand in r²SCAN+rVV10 in VASP. The learned potential PET-MAD ranked its faces and endings, and with D3 chose the arrangement, and but for magnetic metals and some other magnets set the film's thinning and inner displacements and each slab's far face, which DFT holds as they are. r²SCAN+rVV10 in our DFT code (PAW, 480 eV, dipole correction) relaxed up to 6 Å on each side of the interface, and the same atoms of each slab alone, for up to three pairs of endings. The values are those of the pair with the highest work of separation less the cost of its two cuts, which is the potential's less what the bare slabs gain in DFT.", "check_against_measurements": {"summary": "The works were compared with published values for 30 pairs. The 6 pairs of solid elements, whose values rest on estimated surface energies, were 0.27 J/m² off (root mean square), but the 24 of a metal on a carbide, nitride or boride, mostly measured as liquid drops and then raised by 28% (the median by which the solid metals' calculated surface energies exceed their liquids' measured surface tensions), were 1.3 J/m² too high on average, and their differences hardly beat predicting none (1.15 against 1.26 J/m²). The work functions of 41 faces, nearly all of elements, were 0.31 eV off, and 0.11 eV too low on average. Works between other compounds, and the distance, are unchecked. About a fifth of the library was added after this comparison: most of its magnets, ordered alloys and semimetals, every crystal of over 24 atoms, and those with Pr, Nd or a noble gas.", "properties": {"work of separation": {"bar": "missed, with an error in a change of 1.18 J/m², against a bar of 0.45 and 1.44 for predicting no change", "least_change_taken_as_resolved": "1.45 J/m²"}, "contact potential": {"bar": "missed, with an error in a change of 0.41 eV, against a bar of 0.30 and 0.82 for predicting no change", "least_change_taken_as_resolved": "0.45 eV"}}}, "warnings": ["Nothing tests how far the two crystals would react in time, or whether this interface could be grown. Other faces, endings or oxygen contents can give very different values."], "substrate": {"formula": "ScSi", "space_group": "Cmcm", "lattice_lengths_A": [3.986, 9.885, 3.663], "face": "(111)", "cells_in_the_ending": 1, "outer_planes_before_relaxing": "ScSi, ScSi at 0.8 Å, ScSi at 2.7 Å", "on_the_relaxed_bare_face": "each element's outermost atom lies at a depth of 0.0 Å for Si and 0.3 Å for Sc", "bare_work_function_eV": 4.13}, "film": {"formula": "Ta2GaC", "space_group": "P6_3/mmc", "lattice_lengths_A": [3.097, 3.097, 13.534], "face": "(0001)", "cells_in_the_ending": 1, "outer_planes_before_relaxing": "Ta, C at 1.2 Å, Ta at 2.5 Å", "on_the_relaxed_bare_face": "each element's outermost atom lies at a depth of 0.0 Å for Ta, 1.2 Å for C and 4.7 Å for Ga", "note": "The lattice lengths are the unstrained crystal's, and the bare levels the strained film's.", "bare_work_function_eV": 5.16}, "fit": "7 cells of Ta₂GaC(0001) on 2 of ScSi(111), with [1-100] along [1-10], in 55.5 Å² and 96 atoms; the film is strained by −0.1% and −4.5% in the plane and +2.0% along its normal", "values": {"work_of_separation_J_per_m2": 3.96, "shortest_distance_across_A": 2.57, "contact_potential_eV": 1.03}, "standard_errors": {}, "definitions": {"work_of_separation_J_per_m2": "The energy to part the interface into two relaxed slabs, with the film still strained.", "shortest_distance_across_A": "The shortest distance between an atom of the substrate and one of the film.", "contact_potential_eV": "The film's work function less the substrate's, on the bare faces that join."}, "search": ["the learned potential PET-MAD, with D3's dispersion, relaxed 32 placings of 2 pairs of endings, and has a work of separation of 4.18 J/m² for this one", "ScSi ends, before relaxing and in one cell of its face, in ScSi, ScSi at 0.8 Å, ScSi at 2.7 Å", "Ta₂GaC ends, before relaxing and in one cell of its face, in Ta, C at 1.2 Å, Ta at 2.5 Å"], "other_endings": [], "bonding": "shortest distance across 2.57 Å (Ta–Si, the film's atom first); contacts within 1.17 times their covalent radii and 0.7 Å of both atoms' shortest: Ta–Si 18.0 per nm² at 2.57–3.08 Å, Ta–Sc 16.2 per nm² at 2.90–3.35 Å", "structure": {"cell_A": [[5.329, 0.0, 0.0], [-2.348, 10.408, 0.0], [0.0, 0.0, 38.4]], "symbols": "Si Sc Sc Si Si Sc Sc Si Si Sc Sc Si Si Sc Sc Si Si Sc Sc Si Si Sc Sc Si Si Sc Sc Si Si Sc Sc Si Si Sc Sc Si Si Sc Sc Si Ga Ta C Ta Ga Ta C Ta Ga Ta C Ta Ga Ta C Ta Ga Ta C Ta Ga Ta C Ta Ga Ta C Ta Ga Ta C Ta Ga Ta C Ta Ga Ta C Ta Ga Ta C Ta Ga Ta C Ta Ga Ta C Ta Ga Ta C Ta", "substrate_atoms": 40, "positions_from_the_learned_potential_A": [[4.41, 0.49, 6.69], [0.39, 2.99, 6.99], [3.17, 5.09, 7.5], [3.05, 2.29, 7.52], [4.44, 3.15, 9.36], [4.28, 0.39, 9.49], [1.69, 2.42, 10.06], [2.99, 4.87, 10.22], [2.98, 0.5, 11.93], [4.26, 2.95, 12.08], [1.7, 4.97, 12.65], [1.5, 2.22, 12.81], [2.98, 3.04, 14.51], [2.77, 0.3, 14.7], [0.21, 2.31, 15.26], [1.53, 4.79, 15.32], [1.56, 0.62, 17.85], [2.89, 3.03, 17.23], [0.16, 5.11, 17.54], [0.09, 2.43, 17.99], [0.57, 5.7, 6.69], [1.88, 8.2, 6.99], [-0.66, 10.29, 7.5], [-0.78, 7.5, 7.52], [0.6, 8.35, 9.36], [0.44, 5.6, 9.49], [3.18, 7.62, 10.06], [-0.85, 10.07, 10.22], [-0.86, 5.71, 11.93], [0.42, 8.16, 12.08], [-2.13, 10.18, 12.65], [2.99, 7.42, 12.81], [-0.87, 8.27, 14.53], [-1.07, 5.51, 14.66], [1.67, 7.56, 15.25], [3.02, 9.97, 15.35], [2.9, 5.73, 17.11], [-1.11, 8.2, 17.34], [1.73, 10.23, 17.61], [1.47, 7.45, 18.03], [1.56, 3.84, 31.71], [2.41, 2.35, 29.53], [3.35, 3.83, 28.26], [1.59, 3.82, 26.97], [2.46, 2.31, 24.79], [1.59, 3.85, 22.61], [3.3, 3.84, 21.3], [2.35, 2.31, 20.05], [1.47, 0.86, 31.71], [-0.03, 9.79, 29.53], [3.26, 0.86, 28.26], [1.5, 0.85, 26.97], [0.02, 9.74, 24.79], [1.5, 0.86, 22.64], [3.25, 0.86, 21.35], [-0.03, 9.78, 20.07], [4.18, 2.35, 31.71], [5.03, 0.86, 29.53], [0.64, 2.34, 28.26], [4.21, 2.33, 26.97], [5.07, 0.82, 24.79], [4.19, 2.36, 22.62], [0.64, 2.35, 21.37], [5.05, 0.88, 20.11], [-0.97, 8.3, 31.71], [-0.12, 6.81, 29.53], [0.82, 8.29, 28.26], [-0.94, 8.28, 26.97], [-0.07, 6.77, 24.79], [-0.94, 8.27, 22.63], [0.83, 8.29, 21.36], [-0.1, 6.82, 20.08], [1.74, 9.78, 31.71], [2.59, 8.3, 29.53], [-1.8, 9.78, 28.26], [1.77, 9.77, 26.97], [2.64, 8.26, 24.79], [1.76, 9.78, 22.64], [-1.77, 9.79, 21.38], [2.61, 8.33, 20.14], [-1.06, 5.32, 31.71], [-0.21, 3.84, 29.53], [0.73, 5.32, 28.26], [-1.03, 5.31, 26.97], [-0.16, 3.8, 24.79], [-1.06, 5.31, 22.6], [0.75, 5.33, 21.32], [-0.25, 3.83, 20.14], [1.65, 6.81, 31.71], [2.5, 5.32, 29.53], [3.44, 6.8, 28.26], [1.68, 6.79, 26.97], [2.55, 5.28, 24.79], [1.69, 6.78, 22.61], [3.43, 6.79, 21.31], [2.51, 5.36, 19.86]], "relaxed_positions_A": [[4.41, 0.49, 6.69], [0.39, 2.99, 6.99], [3.17, 5.09, 7.5], [3.05, 2.29, 7.52], [4.44, 3.15, 9.36], [4.28, 0.39, 9.49], [1.69, 2.42, 10.06], [2.99, 4.87, 10.22], [2.98, 0.5, 11.93], [4.26, 2.95, 12.08], [1.7, 4.97, 12.65], [1.5, 2.22, 12.81], [2.99, 3.07, 14.52], [2.75, 0.33, 14.72], [0.23, 2.35, 15.28], [1.51, 4.82, 15.34], [1.57, 0.6, 17.89], [2.88, 3.05, 17.26], [0.14, 5.1, 17.59], [0.1, 2.42, 18.03], [0.57, 5.7, 6.69], [1.88, 8.2, 6.99], [-0.66, 10.29, 7.5], [-0.78, 7.5, 7.52], [0.6, 8.35, 9.36], [0.44, 5.6, 9.49], [3.18, 7.62, 10.06], [-0.85, 10.07, 10.22], [-0.86, 5.71, 11.93], [0.42, 8.16, 12.08], [-2.13, 10.18, 12.65], [2.99, 7.42, 12.81], [-0.87, 8.29, 14.55], [-1.1, 5.54, 14.67], [1.68, 7.58, 15.26], [2.99, 9.99, 15.36], [2.88, 5.74, 17.13], [-1.13, 8.21, 17.39], [1.72, 10.22, 17.65], [1.46, 7.47, 18.07], [1.57, 3.84, 31.77], [2.42, 2.36, 29.59], [3.37, 3.84, 28.32], [1.6, 3.83, 27.03], [2.47, 2.32, 24.85], [1.62, 3.85, 22.65], [3.32, 3.85, 21.34], [2.36, 2.33, 20.13], [1.48, 0.87, 31.77], [-0.02, 9.79, 29.59], [3.28, 0.86, 28.32], [1.51, 0.85, 27.03], [0.03, 9.75, 24.85], [1.51, 0.86, 22.69], [3.27, 0.87, 21.4], [-0.02, 9.8, 20.13], [4.19, 2.36, 31.77], [5.04, 0.87, 29.59], [0.66, 2.35, 28.32], [4.22, 2.34, 27.03], [5.09, 0.83, 24.85], [4.21, 2.36, 22.66], [0.66, 2.35, 21.43], [5.07, 0.88, 20.16], [-0.96, 8.3, 31.77], [-0.11, 6.82, 29.59], [0.84, 8.3, 28.32], [-0.93, 8.29, 27.03], [-0.06, 6.78, 24.85], [-0.92, 8.27, 22.66], [0.85, 8.29, 21.41], [-0.08, 6.83, 20.13], [1.75, 9.79, 31.77], [2.6, 8.31, 29.59], [-1.78, 9.78, 28.32], [1.78, 9.78, 27.03], [2.65, 8.26, 24.85], [1.78, 9.78, 22.67], [-1.76, 9.8, 21.43], [2.62, 8.34, 20.19], [-1.05, 5.33, 31.77], [-0.2, 3.84, 29.59], [0.75, 5.32, 28.32], [-1.02, 5.31, 27.03], [-0.15, 3.8, 24.85], [-1.02, 5.32, 22.63], [0.77, 5.33, 21.35], [-0.24, 3.83, 20.18], [1.66, 6.82, 31.77], [2.51, 5.33, 29.59], [3.46, 6.81, 28.32], [1.69, 6.8, 27.03], [2.56, 5.29, 24.85], [1.71, 6.78, 22.64], [3.45, 6.79, 21.35], [2.52, 5.37, 19.91]], "largest_force_eV_per_A": 0.018}, "run_times": ["structure search with the learned potential PET-MAD and D3 (96 atoms): 126 s on 16 vCPUs (AMD EPYC).", "r²SCAN+rVV10 relaxation of a slab in our DFT code, 3 runs (40 to 96 atoms): 53 to 423 s each on 16 vCPUs (Intel Xeon).", "r²SCAN+rVV10 single point of a slab in our DFT code, 3 runs (40 to 96 atoms): 38 to 251 s each on 16 vCPUs (Intel Xeon)."]}